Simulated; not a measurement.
{"material": "amorphous SiO₂/largely crystalline HfO₂ with an oxide layer of C, at 3.6×10¹⁴ cations/cm²", "family": "thinner and thicker dipole layers between amorphous silica and largely crystalline hafnia", "design": {"dopant": "C", "codopant": null, "share": 50, "cations": 4}, "added_cations_1e14_per_cm2": {"C": 3.63}, "method": "Learned potentials made this structure. NEP89 quenched the two films, and PET-MAD relaxed them, and then, with every mass set to 25 u, melted the middle of the stack at 5000 K, held it at 3200 K for 4.5 ps, cooled it to 1400 K in 9 ps and then to 100 K, and relaxed it. r²SCAN at 500 eV (PAW, Γ point, dipole correction) then relaxed it for up to 12 steps, towards 0.12 eV/Å. Atoms tagged 0 stayed where the potentials put them, and those tagged 2 moved as one body. The undoped stacks' and crystalline oxides' values were calculated beforehand in the DFT code, with the same PAW files. A threshold shift is the vacuum step of a blank, which is the same stack with a layer of HfO₂, less this stack's. In trials with C alone, at eight cations a cell, no chain of bonds joined the silica to the hafnia in 12 of 16 cells. The shift of such a cell is that of two separate faces with the oxide between them, and not of a bonded gate stack. About half of the carbon was free CO₂. The blank's layer has as many cations as this one. What HSE06 adds to the blank is taken from a blank with eight. No cell was tested for whether bonds still join the silica to the hafnia.", "check_against_measurements": "At this dose the method failed its check. With La, Al and Y, mean shifts from the blank were 0.165 V off, where predicting no shift gives 0.166, though the three came out in the measured order. From the stack with no layer, which wasn't the check's zero, they were 0.05 V off. The measured values were interpolated or scaled from other doses, and the other elements and quantities are unchecked at this one. No measured shift was compared for C.", "limits": "There is no silicon channel, gate metal or fixed charge, and the layer was put at the interface by hand. The potentials have no explicit long-range electrostatics. PET-MAD's energies favour large dipoles more than r²SCAN's do, so it probably exaggerates differences between layers. The slab's free faces can set its gap. The melt's height is fixed by an assumed volume for each oxide, which the added thickness mostly repeats.", "note": "This is one small glass. Its step scatters from glass to glass by 0.6 to 1.2 V, depending on the layer, so only the mean of many is a prediction. A state's shares are as the DFT code divides it among the atoms, and another division would give other shares.", "zero_of_the_shifts": "The blank only adds HfO₂ to HfO₂, which should shift nothing, yet its vacuum step lies 0.21 ± 0.05 V from that of the stack with no layer, for an unknown cause. So the zero of these shifts is unsure by about that much, and those from the blank were mostly more negative than the measured ones.", "r2SCAN": {"vacuum_step_hafnia_less_silica_eV": -1.644, "slab_gap_eV": 4.084, "highest_filled_state_shares": {"O": 0.94, "Si": 0.0, "Hf": 0.06, "C": 0.0}, "lowest_empty_state_shares": {"O": 0.41, "Si": 0.0, "Hf": 0.42, "C": 0.17}, "threshold_shift_V": -0.603, "largest_force_left_eV_per_angstrom": 0.109, "dopants": {"C": {"effective_coordination_number": 2.73, "oxygen_bond_angstrom": 1.25, "share_of_its_oxygens_on_Si": 0.09, "share_of_its_oxygens_on_Hf": 0.73}}, "Si_O_Si_bridges": 46, "oxygens_on_one_Si": 4, "O_O_bonds": 0}, "structure_from_the_learned_potentials": {"cell_angstrom": [10.5, 10.5, 29.0], "elements": "O O O O Si Si O Si Si Si Si O O Si O O O O Si O O O Si O O O Si Si O Si Si Si Si O O O O Si O O O Si O Si O O O O Si O O O O O O Si Si O Si O O O O O Si O O O O Si O O Hf O O O O O O O O O O O O O O Hf O Hf O Hf O O Hf O O O O O Hf Hf O Hf O O O O O Hf O Hf Hf Hf O Hf O Hf O Hf O O O O O O Hf Hf Hf O Hf O O O Hf Hf Hf O O O O Hf Hf O O O O C O C C O O O O C", "tags": "111001101011111101001001001001000101011101111011100000110100111010100101112111121122211222112212121121212222222112221212121211122212112121121112111111111111", "positions_angstrom": [[1.95, 5.768, 16.003], [9.79, 7.8, 11.959], [7.964, 6.14, 19.745], [1.158, 9.436, 7.572], [10.282, 9.322, 8.378], [6.951, 6.038, 12.717], [5.956, 0.148, 12.965], [3.871, 9.848, 6.886], [2.588, 5.176, 14.645], [7.702, 5.45, 6.838], [3.736, 0.256, 9.747], [4.186, 6.751, 11.195], [1.166, 6.877, 10.541], [9.019, 8.299, 13.268], [4.383, 8.523, 13.101], [9.882, 3.612, 12.68], [6.388, 6.367, 6.638], [1.668, 3.981, 13.978], [8.786, 3.986, 9.231], [4.925, 8.612, 6.716], [10.21, 4.722, 9.578], [4.45, 1.598, 9.208], [5.206, 7.167, 7.399], [1.542, 4.285, 11.394], [5.641, 7.363, 8.964], [8.546, 9.056, 5.798], [4.18, 6.949, 12.815], [4.771, 2.083, 7.694], [7.656, 3.997, 6.103], [1.144, 5.258, 10.146], [1.164, 9.407, 5.96], [3.706, 4.853, 8.294], [9.131, 0.048, 6.201], [4.878, 4.938, 9.452], [3.899, 6.18, 7.359], [8.171, 3.441, 10.626], [9.299, 10.493, 7.831], [8.354, 3.344, 12.248], [7.363, 0.607, 15.096], [5.497, 6.188, 13.404], [9.624, 7.906, 7.918], [0.98, 3.386, 12.633], [2.856, 6.346, 13.508], [7.426, 0.517, 13.495], [4.623, 9.95, 10.838], [0.422, 7.996, 5.552], [2.344, 0.705, 10.438], [6.736, 6.221, 11.101], [5.389, 6.313, 10.181], [3.931, 3.467, 7.462], [6.352, 2.299, 7.562], [4.395, 0.877, 6.651], [0.125, 0.099, 5.494], [2.744, 9.601, 5.701], [1.15, 1.752, 12.492], [1.973, 0.438, 11.998], [9.46, 7.758, 6.282], [1.382, 9.388, 12.038], [7.792, 2.586, 6.908], [8.871, 6.288, 6.062], [7.512, 4.542, 12.958], [7.883, 1.896, 12.782], [7.869, 7.177, 13.432], [8.246, 1.367, 5.919], [4.597, 9.988, 12.471], [8.867, 2.793, 8.12], [4.057, 4.596, 15.006], [2.251, 5.004, 8.993], [7.91, 5.144, 8.443], [0.555, 8.297, 11.111], [3.472, 9.816, 8.474], [0.024, 9.283, 9.942], [5.234, 4.856, 16.522], [6.94, 6.212, 16.542], [1.431, 9.446, 23.503], [2.981, 7.777, 17.81], [0.764, 0.792, 17.811], [0.186, 5.998, 19.569], [6.663, 4.453, 19.119], [6.673, 5.948, 23.505], [3.098, 9.411, 19.812], [9.402, 3.239, 15.7], [1.745, 7.696, 21.686], [9.489, 9.451, 23.453], [9.485, 5.955, 23.46], [8.47, 9.492, 19.841], [10.229, 8.316, 14.418], [5.526, 0.698, 23.074], [4.276, 4.206, 21.493], [8.118, 5.952, 21.984], [8.628, 4.636, 18.219], [1.757, 9.484, 17.973], [4.276, 0.698, 21.488], [7.001, 4.2, 21.69], [4.295, 7.65, 19.313], [7.0, 0.7, 21.689], [3.015, 5.812, 19.804], [4.232, 5.958, 23.451], [9.479, 9.577, 16.082], [0.425, 7.691, 17.756], [5.53, 4.2, 23.077], [4.703, 0.382, 19.262], [7.0, 7.7, 21.692], [4.479, 4.173, 19.428], [1.749, 0.698, 21.686], [9.528, 0.7, 21.499], [9.487, 2.45, 23.454], [6.674, 9.45, 23.506], [1.746, 4.202, 21.68], [2.864, 9.448, 21.97], [4.232, 9.451, 23.443], [9.809, 0.67, 19.378], [1.665, 6.13, 17.951], [0.283, 0.698, 23.08], [9.527, 4.202, 21.5], [5.525, 7.699, 23.078], [3.264, 0.595, 17.874], [0.284, 4.199, 23.081], [6.548, 8.355, 16.099], [0.281, 7.697, 23.084], [0.427, 9.411, 19.506], [1.43, 5.945, 23.504], [9.561, 5.508, 15.261], [1.43, 2.452, 23.497], [1.032, 4.095, 17.982], [3.114, 2.602, 19.871], [7.11, 2.38, 18.204], [2.866, 5.95, 21.972], [8.116, 9.45, 21.982], [4.233, 2.451, 23.442], [10.176, 4.024, 19.525], [6.674, 2.45, 23.501], [5.587, 9.089, 19.16], [8.6, 1.006, 17.789], [8.118, 2.45, 21.98], [9.584, 7.825, 19.285], [2.865, 2.451, 21.968], [5.584, 2.307, 19.518], [8.521, 2.52, 19.829], [9.528, 7.697, 21.5], [0.608, 2.286, 19.756], [2.068, 2.319, 18.21], [7.548, 10.096, 16.736], [4.275, 7.698, 21.49], [6.472, 3.403, 16.636], [1.166, 9.261, 15.837], [4.965, 5.964, 18.269], [9.48, 4.374, 15.471], [6.111, 0.652, 17.693], [7.726, 5.114, 19.006], [10.476, 9.083, 15.483], [8.056, 7.878, 17.608], [3.325, 0.404, 12.896], [3.756, 3.715, 17.627], [8.443, 9.795, 13.108], [7.17, 7.432, 16.747]]}, "structure_after_r2SCAN": {"cell_angstrom": [10.5, 10.5, 29.0], "elements": "O O O O Si Si O Si Si Si Si O O Si O O O O Si O O O Si O O O Si Si O Si Si Si Si O O O O Si O O O Si O Si O O O O Si O O O O O O Si Si O Si O O O O O Si O O O O Si O O Hf O O O O O O O O O O O O O O Hf O Hf O Hf O O Hf O O O O O Hf Hf O Hf O O O O O Hf O Hf Hf Hf O Hf O Hf O Hf O O O O O O Hf Hf Hf O Hf O O O Hf Hf Hf O O O O Hf Hf O O O O C O C C O O O O C", "tags": "111001101011111101001001001001000101011101111011100000110100111010100101112111121122211222112212121121212222222112221212121211122212112121121112111111111111", "positions_angstrom": [[1.826, 5.561, 15.97], [9.68, 7.754, 11.858], [7.683, 5.81, 19.698], [1.158, 9.436, 7.572], [10.282, 9.322, 8.378], [6.856, 5.941, 12.711], [5.849, 0.118, 12.957], [3.871, 9.848, 6.886], [2.483, 5.066, 14.585], [7.702, 5.45, 6.838], [3.714, 0.26, 9.741], [4.134, 6.734, 11.18], [1.14, 6.845, 10.548], [8.91, 8.201, 13.182], [4.275, 8.479, 13.1], [9.787, 3.57, 12.658], [6.388, 6.367, 6.638], [1.556, 3.893, 13.922], [8.786, 3.986, 9.231], [4.925, 8.612, 6.716], [10.2, 4.714, 9.564], [4.45, 1.598, 9.208], [5.206, 7.167, 7.399], [1.485, 4.225, 11.363], [5.641, 7.363, 8.964], [8.546, 9.056, 5.798], [4.097, 6.9, 12.805], [4.771, 2.083, 7.694], [7.656, 3.997, 6.103], [1.131, 5.236, 10.134], [1.164, 9.407, 5.96], [3.706, 4.853, 8.294], [9.131, 0.048, 6.201], [4.872, 4.93, 9.449], [3.899, 6.18, 7.359], [8.139, 3.408, 10.602], [9.299, 10.493, 7.831], [8.267, 3.268, 12.224], [7.262, 0.435, 15.07], [5.405, 6.129, 13.39], [9.624, 7.906, 7.918], [0.878, 3.322, 12.572], [2.772, 6.277, 13.496], [7.335, 0.427, 13.466], [4.556, 9.925, 10.843], [0.422, 7.996, 5.552], [2.305, 0.681, 10.418], [6.684, 6.182, 11.104], [5.354, 6.314, 10.175], [3.931, 3.467, 7.462], [6.352, 2.299, 7.562], [4.395, 0.877, 6.651], [0.125, 0.099, 5.494], [2.744, 9.601, 5.701], [1.034, 1.693, 12.428], [1.89, 0.392, 11.963], [9.46, 7.758, 6.282], [1.312, 9.34, 12.03], [7.792, 2.586, 6.908], [8.871, 6.288, 6.062], [7.376, 4.427, 12.936], [7.832, 1.806, 12.766], [7.812, 7.048, 13.42], [8.246, 1.367, 5.919], [4.495, 9.946, 12.472], [8.867, 2.793, 8.12], [3.94, 4.444, 14.915], [2.251, 5.004, 8.993], [7.91, 5.144, 8.443], [0.495, 8.257, 11.089], [3.472, 9.816, 8.474], [0.009, 9.28, 9.938], [5.01, 4.566, 16.513], [6.67, 5.94, 16.517], [1.134, 9.131, 23.464], [2.707, 7.484, 17.804], [0.484, 0.491, 17.802], [-0.091, 5.697, 19.533], [6.371, 4.124, 19.085], [6.376, 5.632, 23.466], [2.817, 9.118, 19.784], [9.322, 2.885, 15.672], [1.448, 7.38, 21.647], [9.191, 9.136, 23.414], [9.188, 5.64, 23.421], [8.19, 9.181, 19.805], [10.129, 8.188, 14.308], [5.229, 0.383, 23.035], [3.978, 3.89, 21.454], [7.82, 5.636, 21.944], [8.336, 4.292, 18.176], [1.492, 9.193, 17.968], [3.978, 0.383, 21.448], [6.704, 3.885, 21.651], [4.025, 7.343, 19.289], [6.703, 0.384, 21.65], [2.726, 5.505, 19.766], [3.934, 5.643, 23.412], [9.247, 9.238, 16.041], [0.147, 7.387, 17.707], [5.232, 3.884, 23.038], [4.426, 0.076, 19.22], [6.702, 7.385, 21.653], [4.193, 3.864, 19.392], [1.452, 0.383, 21.646], [9.231, 0.384, 21.46], [9.19, 2.134, 23.415], [6.377, 9.135, 23.466], [1.449, 3.887, 21.641], [2.566, 9.132, 21.93], [3.935, 9.135, 23.403], [9.529, 0.362, 19.351], [1.404, 5.842, 17.908], [-0.014, 0.382, 23.041], [9.23, 3.887, 21.461], [5.228, 7.384, 23.039], [2.99, 0.301, 17.847], [-0.014, 3.883, 23.042], [6.277, 8.084, 16.058], [-0.016, 7.381, 23.045], [0.144, 9.097, 19.48], [1.133, 5.629, 23.465], [9.395, 5.19, 15.39], [1.133, 2.136, 23.458], [0.757, 3.808, 17.937], [2.823, 2.304, 19.831], [6.83, 2.066, 18.168], [2.569, 5.634, 21.933], [7.818, 9.134, 21.942], [3.936, 2.135, 23.402], [9.897, 3.734, 19.491], [6.377, 2.134, 23.462], [5.308, 8.784, 19.148], [8.337, 0.702, 17.756], [7.821, 2.134, 21.941], [9.305, 7.516, 19.236], [2.568, 2.136, 21.928], [5.295, 1.988, 19.47], [8.233, 2.203, 19.796], [9.231, 7.381, 21.46], [0.322, 1.998, 19.721], [1.784, 2.026, 18.172], [7.314, 9.835, 16.658], [3.978, 7.383, 21.45], [6.218, 3.09, 16.598], [0.962, 9.039, 15.849], [4.707, 5.672, 18.268], [9.358, 4.039, 15.525], [5.848, 0.331, 17.636], [7.437, 4.784, 18.958], [10.29, 8.853, 15.443], [7.792, 7.608, 17.563], [3.226, 0.369, 12.887], [3.491, 3.426, 17.579], [8.318, 9.69, 13.041], [6.902, 7.166, 16.709]]}, "run_times": ["melt and quench of 2 cells with the learned potential PET-MAD, 64 runs (156 atoms): 2,138 to 4,787 s each on 4 vCPUs (AMD EPYC, Intel Xeon).", "r²SCAN relaxation, 121 runs (156 atoms): 128 to 679 s each on 16 vCPUs (AMD EPYC, Intel Xeon).", "HSE06 single point, 3 runs (156 atoms): 426 to 552 s each on 16 vCPUs (AMD EPYC)."]}